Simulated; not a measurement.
{"material": "amorphous Ga₂₉Ge₂₆Te₄₅", "family": "infrared chalcogenide glasses", "design": {"base": "Te", "second": "Ga", "second_percent": 29, "third": "Ge", "third_percent": 26, "fourth": null, "fourth_percent": 0}, "nominal_atomic_percent": {"Ga": 29.0, "Ge": 26.0, "Te": 45.0}, "method": "One cell of this glass, which learned potentials quenched from the melt and DFT then relaxed. One cell's values scatter about the glass's. The melts were cooled under a load, which was chosen to bring six trial glasses near their measured densities. So fast a quench leaves more disorder than a real glass has, and the composition may really crystallise or unmix. VASP then calculated the cells in r²SCAN+rVV10 at one k-point, without spin. A cell counts as relaxed if no force is over 0.15 eV/Å. A learned potential proposes how the ions follow a strain or a field, and directions in which it slides are pinned. That can leave one cell's modulus a fifth too high. The moduli are Voigt's averages, an upper bound. Neighbours are counted within 0.4 Å of the sum of their covalent radii but not across four-membered rings, and their means are over the atoms. The mean bond length averages each kind of bond's median. The formation energy is from the elements' crystals and molecules, whose runs had their own cutoff and k-meshes, with no correction. The electrons' responses are plain r²SCAN's. The spectrum is of independent electrons on a finer mesh, with the empty bands raised by HSE06's shift. Tauc's line is fitted where α is 100,000 to 400,000 per cm. The index is at 1550 nm, from that spectrum alone. The index leaves out the defects' absorption, below the Tauc gap or under 0.25 eV in r²SCAN. A nearly gapless cell's index can be a fifth from the others'.", "check_against_measurements": {"summary": "Against measurements on chalcogenide films and glasses, this method's mean error, and its root-mean-square error in a change, were: density 3% low and 4% (32 cases, and 1 with no value); Young's modulus 14% low and 20% (32 cases); index 7% high and 11% (18 cases); dielectric constant κ 4% high and 24% (8 cases, and 2 with no value); Tauc gap 22% low and 29% (27 cases). Over amorphous materials of all sorts, they were 1% high and 2% for 50 bond lengths, and 1% high and 13% for 53 coordination numbers. Between like materials the Tauc gap did no better than predicting no change. There were too few cases to judge dielectric constant κ. No formation energy or thermal conductivity was compared.", "properties": {"density": {"bar": "met", "least_change_taken_as_resolved": "10%"}, "Young's modulus": {"bar": "missed, with an error in a change of 20%, against a bar of 13% and 44% for predicting no change", "least_change_taken_as_resolved": "22%"}, "refractive index": {"bar": "missed, with an error in a change of 11%, against a bar of 3.5% and 22% for predicting no change", "least_change_taken_as_resolved": "13%"}, "mean bond length": {"bar": "missed, with an error in a change of 2.7% among films, against a bar of 2% and 22% for predicting no change", "least_change_taken_as_resolved": "4%"}, "mean coordination number": {"bar": "missed, with an error in a change of 13% (15% among films), against a bar of 10% and 69% for predicting no change", "least_change_taken_as_resolved": "17%"}}, "failed": {"Tauc gap, between like materials": "an error in a change of 29%, against a bar of 9% and 24% for predicting no change"}}, "atoms_in_the_cell": {"Ga": 28, "Ge": 25, "Te": 44}, "density_g_per_cm3": 5.391, "youngs_modulus_gpa": 38.469, "mean_coordination": 3.464, "mean_bond_length_angstrom": 2.642, "formation_energy_ev_per_atom": -0.115, "static_dielectric_constant": 20.007, "refractive_index": 4.329, "tauc_gap_ev": 0.549, "bulk_modulus_gpa": 26.108, "shear_modulus_gpa": 15.333, "electronic_dielectric_constant": 14.433, "hse06_gap_between_levels_at_gamma_ev": 0.701, "failures": [], "structure_from_the_learned_potential": {"cubic_cell_side_angstrom": 14.337, "positions_angstrom": {"Ga": [[13.594, 6.436, 5.447], [12.807, 1.466, 9.338], [9.944, 5.707, 12.767], [3.443, 8.181, 13.025], [6.375, 6.679, 13.896], [13.84, 7.303, 12.404], [3.572, 11.305, 5.935], [0.122, 9.731, 0.878], [7.329, 9.865, 9.076], [2.267, 2.493, 8.495], [1.809, 13.1, 8.885], [3.87, 6.738, 5.143], [8.269, 13.049, 8.155], [7.679, 9.278, 3.055], [13.363, 2.445, 5.217], [10.722, 0.54, 5.729], [5.584, 13.348, 2.907], [12.219, 2.977, 12.935], [5.372, 0.854, 6.838], [3.545, 9.945, 7.983], [6.43, 11.204, 14.149], [1.507, 1.668, 12.466], [2.466, 4.84, 13.27], [8.661, 4.064, 4.449], [4.41, 2.101, 0.749], [11.121, 11.052, 5.691], [0.887, 11.463, 11.934], [11.534, 13.735, 11.737]], "Ge": [[5.134, 3.412, 6.285], [9.958, 11.789, 12.024], [4.543, 4.579, 4.096], [6.71, 2.758, 1.185], [1.744, 13.647, 1.073], [11.417, 6.968, 1.451], [10.603, 5.542, 3.739], [6.079, 7.212, 6.383], [2.264, 0.04, 4.729], [6.761, 4.479, 2.929], [8.197, 2.574, 13.487], [4.574, 13.492, 5.151], [10.019, 8.947, 6.5], [0.446, 8.65, 5.459], [13.467, 9.617, 11.517], [2.336, 6.208, 7.104], [13.518, 10.781, 4.865], [9.582, 10.458, 2.075], [7.414, 0.647, 2.337], [0.817, 13.751, 13.13], [7.734, 8.927, 5.524], [8.882, 11.721, 14.319], [10.928, 9.577, 11.347], [4.137, 14.026, 1.051], [0.962, 0.977, 2.759]], "Te": [[5.122, 13.212, 13.131], [1.032, 12.482, 6.334], [3.785, 0.51, 9.101], [7.49, 1.14, 8.382], [0.65, 11.632, 2.662], [12.16, 5.444, 11.328], [2.762, 3.302, 2.52], [1.261, 8.554, 8.027], [13.572, 13.274, 9.769], [7.444, 5.032, 12.123], [1.605, 2.328, 5.965], [12.763, 0.227, 13.908], [2.787, 8.986, 4.178], [7.74, 6.781, 1.854], [3.163, 11.294, 10.245], [6.002, 8.979, 12.576], [12.638, 10.877, 13.714], [11.015, 6.519, 6.241], [13.171, 4.554, 3.6], [7.663, 12.028, 10.587], [9.969, 8.228, 13.517], [0.029, 5.115, 7.547], [0.363, 3.433, 14.161], [11.721, 9.191, 2.945], [9.55, 8.45, 9.129], [3.949, 4.554, 8.504], [14.192, 7.105, 0.746], [5.356, 8.07, 8.859], [1.969, 6.642, 11.368], [12.565, 0.394, 3.858], [9.311, 14.247, 0.659], [11.663, 2.636, 7.228], [10.792, 12.937, 7.587], [6.867, 11.152, 6.768], [2.38, 10.336, 13.954], [5.559, 10.668, 2.27], [10.351, 3.831, 0.352], [0.468, 2.942, 10.311], [3.93, 2.786, 12.496], [3.892, 6.366, 0.597], [10.678, 1.791, 10.894], [8.329, 1.421, 4.751], [9.529, 12.222, 3.977], [7.407, 4.837, 6.839]]}}, "structure_relaxed_by_dft": {"cubic_cell_side_angstrom": 14.244, "positions_angstrom": {"Ga": [[13.518, 6.401, 5.406], [12.633, 1.452, 9.29], [9.882, 5.623, 12.863], [3.503, 8.149, 12.936], [6.369, 6.6, 13.861], [13.824, 7.449, 12.263], [3.484, 11.21, 5.861], [0.249, 9.85, 0.833], [7.19, 9.804, 9.001], [2.145, 2.484, 8.43], [1.776, 13.02, 8.824], [3.749, 6.716, 5.106], [8.123, 12.955, 8.111], [7.581, 9.184, 2.999], [13.224, 2.442, 5.196], [10.572, 0.529, 5.738], [5.604, 13.268, 2.858], [12.155, 2.908, 12.821], [5.251, 0.845, 6.789], [3.482, 9.842, 7.898], [6.433, 11.171, 14.04], [1.595, 1.689, 12.301], [2.539, 4.818, 13.157], [8.59, 4.015, 4.575], [4.4, 2.144, 0.745], [11.007, 10.892, 5.749], [1.175, 11.237, 11.863], [11.41, 13.52, 11.627]], "Ge": [[5.019, 3.398, 6.253], [9.926, 11.496, 11.907], [4.481, 4.578, 4.064], [6.704, 2.741, 1.234], [1.8, 13.588, 0.977], [11.489, 6.87, 1.473], [10.515, 5.499, 3.787], [5.944, 7.155, 6.345], [2.191, 0.072, 4.623], [6.73, 4.445, 3.001], [8.132, 2.467, 13.401], [4.487, 13.415, 5.065], [9.839, 8.831, 6.528], [0.325, 8.663, 5.464], [13.483, 9.749, 11.171], [2.227, 6.145, 7.045], [13.31, 10.764, 4.781], [9.501, 10.394, 2.094], [7.453, 0.618, 2.342], [1.019, 13.624, 12.876], [7.627, 8.79, 5.45], [8.886, 11.651, 14.217], [10.92, 9.206, 11.303], [4.175, 13.987, 0.982], [0.9, 1.049, 2.614]], "Te": [[5.273, 13.27, 12.995], [1.003, 12.462, 6.275], [3.697, 0.533, 9.076], [7.367, 1.152, 8.355], [0.62, 11.816, 2.546], [12.082, 5.412, 11.362], [2.715, 3.336, 2.478], [1.223, 8.457, 8.008], [13.421, 13.173, 9.635], [7.411, 4.975, 12.07], [1.593, 2.394, 5.874], [12.858, 0.201, 13.627], [2.658, 8.991, 4.148], [7.739, 6.655, 1.874], [3.324, 11.289, 10.101], [6.095, 8.879, 12.498], [12.622, 10.809, 13.505], [10.967, 6.463, 6.301], [13.107, 4.532, 3.557], [7.587, 11.936, 10.537], [9.853, 8.075, 13.751], [14.174, 5.104, 7.576], [0.472, 3.41, 14.086], [11.742, 9.225, 2.781], [9.298, 8.276, 9.084], [3.843, 4.507, 8.493], [0.009, 7.21, 0.695], [5.245, 8.0, 8.814], [2.042, 6.624, 11.262], [12.391, 0.388, 3.886], [9.404, 14.147, 0.698], [11.488, 2.661, 7.192], [10.625, 12.827, 7.585], [6.742, 11.046, 6.667], [2.625, 10.34, 13.95], [5.477, 10.605, 2.238], [10.313, 3.647, 0.421], [0.372, 2.96, 10.252], [4.031, 2.795, 12.35], [3.896, 6.344, 0.635], [10.49, 1.685, 10.855], [8.172, 1.382, 4.819], [9.416, 12.123, 4.028], [7.271, 4.804, 6.902]]}}, "run_times": ["melt and quench on a learned NEP in LAMMPS, and an anneal on PET-MAD-S 1.6, 6 runs (97 to 103 atoms): 920 to 1,203 s each on 4 vCPUs (AMD EPYC).", "r²SCAN+rVV10 relaxation in VASP, 6 runs (97 to 103 atoms): 450 to 931 s each on 16 vCPUs (AMD EPYC, Intel Xeon).", "r²SCAN response to a field in VASP, 4 runs (97 to 103 atoms): 1,137 to 2,925 s each on 16 vCPUs (AMD EPYC, Intel Xeon).", "r²SCAN+rVV10 force constants in VASP, 4 runs (97 to 103 atoms): 474 to 1,434 s each on 16 vCPUs (AMD EPYC, Intel Xeon).", "r²SCAN+rVV10 elastic constants in VASP, 6 runs (97 to 103 atoms): 613 to 2,022 s each on 16 vCPUs (AMD EPYC).", "HSE06 levels in VASP, 4 runs (97 to 103 atoms): 127 to 374 s each on 16 vCPUs (AMD EPYC).", "r²SCAN optical spectrum in VASP, 4 runs (97 to 103 atoms): 311 to 694 s each on 16 vCPUs (AMD EPYC, Intel Xeon)."]}